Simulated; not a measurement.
{"formula": "AmO2", "space_group": "Fm-3m", "property": "Bader charges", "method": {"name": "r²SCAN, with Bader's analysis of the density", "program": "our DFT code", "known_error": "In our tests on over 100 crystals, our DFT code's and VASP's mean charges of an element differed by 0.01 e in the median, and by about 0.3 e at most, in perchlorates, where our DFT code's match a calculation with all the electrons."}, "notes": ["A Bader charge is not an oxidation state: in a salt it's usually smaller, and in an alloy it also counts how the atoms share the space.", "Our own script averages the atoms' charges, and gives any maximum of the density on a bond between two like atoms of a non-metal or metalloid to those atoms.", "Electrons between the atoms, as in an electride, count as an atom's unless the density has a maximum there.", "The values leave out spin–orbit coupling.", "The remaining notes are on the crystal's structure and ground state.", "Nearly all the compounds of Am from which the hull is built are copies of like elements' compounds, so a missing competing phase is likelier than usual.", "A partly filled 5f shell has several states in r²SCAN, and a calculation can end in one that is up to 0.1 eV per atom above the lowest, with another gap and another ranking of the magnetic orders. In our tests against measurement, r²SCAN bound trivalent americium too weakly, by about 0.8 eV for each Am atom, and tetravalent by 0.4. So it can make americium divalent where it really isn't.", "r²SCAN can give a metal moments that are too large, or that the real one lacks, and can choose the wrong order."], "caution": "The crystal's structure or ground state is in some doubt; see the notes after the results.", "values": {"mean_charges_e": {"Am": 2.35, "O": -1.17}, "mean_basin_volumes_Å3": {"Am": 15.1, "O": 11.9}}, "structure": {"cell": {"a": 5.382}, "sites": [["Am", "4a", 0, 0, 0], ["O", "8c", 0.25, 0.25, 0.25]], "relaxed_in": "r²SCAN", "starting_structure": "a measured one from the Crystallography Open Database"}, "ground_state": {"method": "r²SCAN", "program": "our DFT code", "energy_above_hull_meV_per_atom": 0, "magnetic_order": "ferromagnetic"}, "notes_on_the_results": {"notes": ["The remaining notes are on the crystal's structure and ground state.", "The ground state's moments on americium are the spins alone, without the orbital moments that spin–orbit coupling brings. The real moments on americium, and their order, may be quite different, or they may vanish.", "r²SCAN puts the filled 5f levels of americium too high and the empty ones too low, which can close a gap, and then makes its magnetic order unreliable. Such salts are usually insulators, so the real crystal may well have a gap.", "Spin–orbit coupling takes the ground state's density of states at the Fermi level from 0.70 to 0.87 per eV per atom. So large a change may come from a sharp peak, and is then unreliable."]}, "run_times": {"this_property": ["Our DFT code, r²SCAN single point with Bader charges (3 atoms, 5,488 k-points, spin-polarised): 20 s on 4 vCPUs (AMD EPYC)."]}}